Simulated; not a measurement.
{"formula": "C8H7NdO9", "space_group": "P-1", "property": "effective masses", "method": {"name": "r²SCAN+rVV10 without spin–orbit coupling or phonons, as the bare bands' conductivity masses, averaged over each edge's carriers at 300 K", "program": "Our DFT code and BoltzTraP2 26.3.1"}, "notes": ["A carrier's mass is the harmonic mean over directions.", "The distance to the next band is the least at one k-point, among the states within 0.1 eV of the edge.", "Real 4f levels, which are left out, can lie within the gap, and then take the place of a band edge.", "Coordinates of k are in the reciprocal axes of the conventional cell.", "The remaining notes are on the crystal's structure and ground state.", "Nd is calculated as trivalent, with its 4f electrons held in the core, so their moment and levels are left out. Its PAW file is pslibrary's, regenerated with an added f projector that was set by agreement with VASP.", "The gap in r²SCAN+rVV10 is usually too narrow, but the 4f levels that are left out, above all Pr's and Tb's, can really lie inside a wide gap, and make the real one narrower still."], "caution": "Some of these results are doubtful; see the notes after them.", "structure": {"cell": {"a": 7.014, "b": 7.972, "c": 9.227, "alpha": 67.77, "beta": 86.26, "gamma": 83.59}, "sites": [["Nd", "2i", 0.2463, 0.0058, 0.3669], ["H", "2i", 0.0445, 0.6765, 0.2444], ["H", "2i", 0.2355, 0.6988, 0.038], ["H", "2i", 0.253, 0.4578, 0.9045], ["H", "2i", 0.3307, 0.0879, 0.8633], ["H", "2i", 0.3571, 0.4457, 0.5848], ["H", "2i", 0.4205, 0.7712, 0.7249], ["H", "2i", 0.422, 0.358, 0.1704], ["C", "2i", 0.0331, 0.1964, 0.9981], ["C", "2i", 0.0818, 0.2897, 0.8274], ["C", "2i", 0.1126, 0.6455, 0.7027], ["C", "2i", 0.2001, 0.4557, 0.7961], ["C", "2i", 0.2353, 0.1257, 0.6405], ["C", "2i", 0.2558, 0.1968, 0.7667], ["C", "2i", 0.3585, 0.3748, 0.712], ["C", "2i", 0.4383, 0.6578, 0.234], ["O", "2i", 0.0624, 0.3122, 0.2822], ["O", "2i", 0.0754, 0.0967, 0.6047], ["O", "2i", 0.1401, 0.7773, 0.9506], ["O", "2i", 0.1587, 0.102, 0.0896], ["O", "2i", 0.2319, 0.7511, 0.6148], ["O", "2i", 0.3232, 0.7563, 0.2853], ["O", "2i", 0.388, 0.0993, 0.5668], ["O", "2i", 0.3939, 0.5933, 0.1367], ["O", "2i", 0.4678, 0.2288, 0.2166]], "relaxed_in": "r²SCAN+rVV10", "starting_structure": "a measured one from the Crystallography Open Database"}, "values": {"electron_mass_mₑ": 3.3, "electron_masses_by_direction_mₑ": {"at 6° from [1−11]": 1.8, "at 21° from [10−1]": 4.2, "at 14° from b": 7.5}, "electron_density_of_states_mass_mₑ": 3.5, "effective_density_of_conduction_states_at_300_K_per_cm3": 1.6e+20, "conduction_bottom_at": "zone-boundary point k = (0, 0, 0.5)", "distance_to_the_next_conduction_band_eV": 0.08, "hole_mass_mₑ": 3.3, "hole_masses_by_direction_mₑ": {"at 6° from the normal to the bc plane": 1.4, "at 6° from b": 6.2, "at 3° from the normal to the ab plane": 50}, "hole_density_of_states_mass_mₑ": 6.6, "effective_density_of_valence_states_at_300_K_per_cm3": 4.3e+20, "valence_top_at": "Γ", "distance_to_the_next_valence_band_eV": 0.0}, "ground_state": {"method": "r²SCAN+rVV10", "program": "our DFT code", "energy_above_hull_meV_per_atom": 126, "magnetic_order_without_4f_moments": "none"}, "notes_on_the_results": {"on_the_method": {"known_error": "We have no test on bands as narrow as its electrons' and holes', whose masses depend strongly on the functional, and whose real carriers often hop as small polarons."}}, "run_times": {"this_property": ["Our DFT code, r²SCAN+rVV10 single point with band energies, 6 runs (50 atoms, 24 k-points): from 12 s (bands at 1 k-point) to 55 s (bands at 320 k-points) on 16 vCPUs (AMD EPYC), summing to 3.7 min.", "BoltzTraP2, band interpolation and Boltzmann transport (50 atoms, 11 bands, 590 irreducible k-points): 5 s on 4 vCPUs (AMD EPYC).", "Together these used 60 vCPU-minutes."]}}